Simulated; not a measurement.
{"formula": "Ca2Au3Ga4Ge", "space_group": "P-4m2", "property": "Mössbauer parameters", "of": {"nucleus": "197Au"}, "method": {"name": "r²SCAN", "program": "dft", "known_error": "Those of linear gold(I) were 11 to 38% too small, and those of square-planar gold(III) up to 1.9 mm/s off, most of all where the measured one is near zero."}, "notes": ["Spin–orbit coupling is left out, which can move the gradients at and beside Au. In our tests it moved some heavy elements' by next to nothing, and Bi's in Bi₂Se₃ by over half.", "The line was fitted to shifts from −1.47 to +2.45 mm/s, so one outside that range may be further off."], "structure": {"cell": {"a": 4.284, "c": 10.977}, "sites": [["Ca", "2g", 0, 0.5, 0.2501], ["Au", "1a", 0, 0, 0], ["Au", "2g", 0, 0.5, 0.6351], ["Ga", "1c", 0.5, 0.5, 0.5], ["Ga", "1d", 0, 0, 0.5], ["Ga", "2g", 0, 0.5, 0.8622], ["Ge", "1b", 0.5, 0.5, 0]], "relaxed_in": "r²SCAN", "starting_structure": "a calculated one from the Alexandria database"}, "values": {"sites": {"Au1": {"isomer_shift_mm_per_s": null, "quadrupole_splitting_mm_per_s": -1.24, "Vzz_1e21_V_per_m2": -11.7, "asymmetry": 0, "Vzz_axis": "along c"}, "Au2": {"isomer_shift_mm_per_s": null, "quadrupole_splitting_mm_per_s": -0.8, "Vzz_1e21_V_per_m2": -7.28, "asymmetry": 0.43, "Vzz_axis": "along c (towards a neighbouring Ga)"}}}, "ground_state": {"method": "r²SCAN", "program": "dft", "energy_above_hull_meV_per_atom": 23, "magnetic_order": "none"}, "notes_on_the_results": {"notes": ["The parameters are for atoms at rest. Velocities are for the γ ray of 77.3 keV. The splitting has the sign of eQVzz, for the ground level's tabulated quadrupole moment Q of +547 mb (Stone, IAEA, INDC(NDS)-0833, 2021). A site's number counts its element's sites in the structure's order.", "At Au1 the isomer shift comes out as +3.37 mm/s.", "At Au2 the isomer shift comes out as +4.62 mm/s.", "By Löwdin's projections in the DFT code, Au1's d orbitals hold 9.60 electrons, and dxy + dx²−y² − (dxz + dyz)/2 − dz² is +0.01, with z along the axis of Vzz; Au2's d orbitals hold 9.56 electrons, and dxy + dx²−y² − (dxz + dyz)/2 − dz² is +0.01, with z along the axis of Vzz. These counts move charge from anions to cations, so they compare only between sites with like neighbours, and to about 0.03 electron. A positive imbalance makes Vzz more positive, but uneven p orbitals, which aren't counted, often outweigh it.", "The isomer shift is against a source in Pt, from the density at the nucleus by a straight line that is fitted to the measured shifts of 12 sites. It misses those by nearly a fifth of their range, so the shift isn't given as a value."]}, "run_times": {"this_property": ["r²SCAN single point with electric field gradients (10 atoms, 1,960 k-points): 80 s on 4 vCPUs (Intel Xeon).", "r²SCAN single point with electric field gradients on a coarser k-mesh as a check (10 atoms, 968 k-points): 53 s on 4 vCPUs (Intel Xeon).", "r²SCAN single point (10 atoms, 432 k-points): 52 s on 4 vCPUs (AMD EPYC).", "Together these used 12 vCPU-minutes."]}}